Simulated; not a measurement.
{"formula": "Sr2BiInSe5", "space_group": "Cmc2_1", "property": "effective masses", "method": {"name": "r²SCAN+rVV10 without spin–orbit coupling or phonons, as the bare bands' conductivity masses, averaged over each edge's carriers at 300 K", "program": "The DFT code and BoltzTraP2 26.3.1", "known_error": "Without spin–orbit coupling, masses in compounds of Tl, Pb, Bi, Po or At can be far off, and in our tests on two lead chalcogenides were about four times the measured ones or more."}, "notes": ["A carrier's mass is the harmonic mean over directions.", "The distance to the next band is the least at one k-point, among the states within 0.1 eV of the edge.", "Spin–orbit coupling on its heavy atoms can change the masses markedly.", "Coordinates of k are in the reciprocal axes of the conventional cell.", "The remaining notes are on the crystal's structure and ground state.", "With spin–orbit coupling a gap in r²SCAN+rVV10 is usually too narrow, so it needn't be nearer the real one than the gap without."], "caution": "The crystal's structure or ground state is in some doubt; see the notes after the results.", "values": {"electron_mass_mₑ": 0.25, "electron_masses_by_direction_mₑ": {"along a": 0.16, "along c": 0.27, "along b": 0.49}, "electron_density_of_states_mass_mₑ": 0.26, "effective_density_of_conduction_states_at_300_K_per_cm3": 3.4e+18, "conduction_bottom_at": "Γ", "distance_to_the_next_conduction_band_eV": 0.41, "hole_mass_mₑ": 0.65, "hole_masses_by_direction_mₑ": {"along a": 0.45, "along c": 0.49, "along b": 3.3}, "hole_density_of_states_mass_mₑ": 1.2, "effective_density_of_valence_states_at_300_K_per_cm3": 3.5e+19, "valence_top_at": "near k = (0.23, 1, 0)", "distance_to_the_next_valence_band_eV": 0.37}, "structure": {"cell": {"a": 4.209, "b": 18.587, "c": 12.927}, "sites": [["Sr", "4a", 0, 0.1114, 0], ["Sr", "4a", 0, 0.1281, 0.3684], ["Bi", "4a", 0, 0.216, 0.6588], ["In", "4a", 0, 0.4441, 0.2399], ["Se", "4a", 0, 0.045, 0.6226], ["Se", "4a", 0, 0.282, 0.0065], ["Se", "4a", 0, 0.3128, 0.3222], ["Se", "4a", 0, 0.3627, 0.6812], ["Se", "4a", 0, 0.494, 0.9143]], "relaxed_in": "r²SCAN+rVV10", "starting_structure": "a calculated one from the Alexandria database"}, "ground_state": {"method": "r²SCAN+rVV10", "program": "dft", "energy_above_hull_meV_per_atom": 0, "magnetic_order": "none"}, "notes_on_the_results": {"notes": ["The remaining notes are on the crystal's structure and ground state.", "Spin–orbit coupling narrows the gap in r²SCAN+rVV10 little, if at all. In our tests on such compounds of Pb, Bi or Po, that gap was typically 20 to 30% narrower than HSE06's, which may itself be too wide."]}, "run_times": {"this_property": ["r²SCAN+rVV10 single point with band energies, 6 runs (18 atoms, 20 k-points): from 16 s (bands at 28 k-points) to 2.1 min (bands at 320 k-points) on 16 vCPUs (AMD EPYC), summing to 7.3 min.", "r²SCAN+rVV10 single point with band energies (18 atoms, 20 k-points, bands at 1 k-point): 22 s on 4 vCPUs (AMD EPYC).", "BoltzTraP2, band interpolation and Boltzmann transport (18 atoms, 5 bands, 484 irreducible k-points): 11 s on 4 vCPUs (AMD EPYC).", "Together these used 2.0 vCPU-hours."]}}